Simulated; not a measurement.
{"material": "amorphous Zr₈₈Ti₁₂ oxide", "family": "optical oxide films and glasses", "design": {"base": "Zr", "second": "Ti", "second_percent": 12, "third": null, "third_percent": 0, "fourth": null, "fourth_percent": 0}, "nominal_atomic_percent": {"O": 66.67, "Ti": 4.0, "Zr": 29.33}, "method": "One cell of this glass, which learned potentials quenched from the melt and DFT then relaxed. One cell's values scatter about the glass's. Springs kept the hot anions from pairing. So fast a quench leaves more disorder than a real glass has, and the composition may really crystallise or unmix. VASP then calculated the cells in r²SCAN+rVV10 at one k-point, without spin. A cell counts as relaxed if no force is over 0.15 eV/Å. A learned potential proposes how the ions follow a strain or a field, and directions in which it slides are pinned. That can leave one cell's modulus a fifth too high. The moduli are Voigt's averages, an upper bound. Neighbours are counted within 1.32 times the cation's usual distance to its three nearest anions, and their means are over the cations. The mean bond length averages each kind of bond's median. The formation energy is from the elements' crystals and molecules, whose runs had their own cutoff and k-meshes, with no correction. The electrons' responses are plain r²SCAN's. The spectrum is of independent electrons on a finer mesh, with the empty bands raised by HSE06's shift. Tauc's line is fitted where α is 30,000 to 200,000 per cm, and no gap is given where it ends well below the cells' lowest transitions. The index is at 633 nm, from ε∞ in a finite field, with that spectrum's dispersion.", "check_against_measurements": {"summary": "Against measurements on dense films and bulk glasses of oxides and oxynitrides, this method's mean error, and its root-mean-square error in a change, were: density 1% low and 5% (45 cases); Young's modulus 18% low and 21% (29 cases); index 1% high and 3% (34 cases); dielectric constant κ 3% low and 37% (76 cases); Tauc gap 13% low and 23% (31 cases, and 1 with no value). Over amorphous materials of all sorts, they were 1% high and 2% for 50 bond lengths, and 1% high and 13% for 53 coordination numbers. No formation energy or thermal conductivity was compared.", "properties": {"density": {"bar": "met", "least_change_taken_as_resolved": "12%"}, "Young's modulus": {"bar": "missed, with an error in a change of 21% (23% among films), against a bar of 11% and 64% for predicting no change", "least_change_taken_as_resolved": "26%"}, "refractive index": {"bar": "missed, with an error in a change of 4.1% among films, against a bar of 3.5% and 19% for predicting no change", "least_change_taken_as_resolved": "7%"}, "dielectric constant κ": {"bar": "missed, with an error in a change of 37% (45% among films), against a bar of 15% and 90% for predicting no change", "least_change_taken_as_resolved": "57%"}, "Tauc gap": {"bar": "missed, with an error in a change of 23%, against a bar of 9% and 39% for predicting no change", "least_change_taken_as_resolved": "26%"}, "mean bond length": {"bar": "missed, with an error in a change of 2.7% among films, against a bar of 2% and 22% for predicting no change", "least_change_taken_as_resolved": "4%"}, "mean coordination number": {"bar": "missed, with an error in a change of 13% (15% among films), against a bar of 10% and 69% for predicting no change", "least_change_taken_as_resolved": "17%"}}}, "known_limit": "In the comparison with measurements, five of nine films with much La or Zr had a calculated κ of 1.6 to 1.8 times the measured one, though two of LaLuO₃ had a third too little. So a rise in κ that comes from adding either may not be real.", "atoms_in_the_cell": {"O": 66, "Ti": 4, "Zr": 29}, "density_g_per_cm3": 5.078, "youngs_modulus_gpa": 126.24, "mean_coordination": 6.121, "mean_bond_length_angstrom": 2.09, "formation_energy_ev_per_atom": -3.612, "static_dielectric_constant": 19.305, "refractive_index": 2.158, "tauc_gap_ev": 4.826, "bulk_modulus_gpa": 102.801, "shear_modulus_gpa": 48.729, "electronic_dielectric_constant": 4.492, "hse06_gap_between_levels_at_gamma_ev": 4.795, "failures": [], "structure_from_the_learned_potential": {"cubic_cell_side_angstrom": 10.83, "positions_angstrom": {"O": [[3.95, 4.328, 7.853], [10.369, 7.241, 6.527], [6.866, 4.184, 1.866], [4.183, 3.641, 1.042], [7.1, 10.545, 10.179], [3.154, 6.128, 9.793], [0.633, 10.748, 3.234], [3.379, 7.812, 5.342], [4.823, 8.809, 3.413], [1.199, 9.543, 7.65], [9.243, 9.792, 5.678], [5.443, 6.745, 7.772], [9.07, 9.109, 10.607], [0.091, 6.429, 3.976], [0.175, 3.89, 4.723], [9.916, 4.051, 2.058], [3.244, 8.091, 7.921], [4.611, 6.564, 1.509], [4.669, 10.28, 8.349], [5.059, 1.96, 9.6], [1.18, 9.413, 10.495], [10.443, 1.291, 8.722], [8.663, 7.632, 4.441], [8.331, 4.665, 4.405], [4.326, 10.272, 5.729], [1.917, 5.904, 7.277], [8.64, 4.765, 9.577], [1.179, 5.182, 1.037], [7.572, 2.222, 9.765], [6.544, 7.416, 10.276], [6.773, 10.78, 4.513], [4.475, 2.841, 4.001], [2.219, 0.909, 0.972], [6.99, 9.453, 7.796], [2.653, 9.334, 2.283], [3.931, 0.441, 3.38], [0.072, 6.665, 10.002], [6.472, 8.256, 5.584], [6.507, 6.884, 3.048], [9.39, 1.621, 3.717], [8.831, 9.729, 2.831], [4.04, 9.319, 10.797], [1.678, 2.824, 2.9], [5.108, 1.24, 1.305], [8.384, 7.491, 8.522], [2.266, 0.782, 8.929], [7.944, 6.001, 6.512], [7.04, 2.508, 4.841], [0.137, 8.432, 1.812], [7.109, 3.935, 7.605], [1.775, 2.692, 7.223], [6.085, 4.837, 10.315], [10.399, 0.594, 0.738], [10.637, 3.465, 9.882], [10.183, 4.276, 7.308], [7.696, 1.77, 1.535], [5.185, 5.464, 5.038], [1.112, 8.857, 4.914], [1.914, 0.672, 5.379], [2.269, 3.267, 9.758], [8.689, 6.457, 1.011], [2.855, 5.566, 3.03], [5.074, 1.752, 6.919], [7.929, 1.335, 7.31], [10.318, 1.527, 6.062], [6.639, 9.595, 1.708]], "Ti": [[1.221, 10.271, 1.586], [10.658, 8.215, 0.018], [3.721, 6.102, 8.124], [7.501, 8.747, 9.59]], "Zr": [[8.421, 10.766, 1.095], [0.545, 1.791, 4.289], [0.907, 0.683, 7.215], [7.038, 8.799, 3.615], [2.904, 9.727, 4.342], [6.401, 0.746, 8.554], [9.84, 5.464, 5.546], [3.22, 5.351, 0.802], [5.218, 1.251, 4.952], [8.33, 8.127, 6.533], [1.496, 7.838, 6.61], [8.923, 2.938, 8.482], [10.287, 8.579, 3.779], [6.677, 6.134, 1.144], [2.918, 9.638, 9.265], [0.955, 4.848, 3.064], [4.477, 6.729, 3.693], [3.571, 2.234, 2.368], [6.169, 2.828, 0.362], [3.659, 2.414, 8.272], [0.859, 1.704, 10.328], [5.025, 8.793, 6.904], [9.983, 5.155, 0.255], [8.325, 3.203, 2.94], [4.679, 10.067, 1.653], [1.166, 4.262, 8.264], [7.108, 5.745, 8.696], [6.718, 4.453, 5.661], [8.452, 0.81, 5.398]]}}, "structure_relaxed_by_dft": {"cubic_cell_side_angstrom": 10.838, "positions_angstrom": {"O": [[3.912, 4.32, 7.865], [10.369, 7.258, 6.527], [6.877, 4.186, 1.869], [4.196, 3.643, 1.044], [7.113, 10.553, 10.183], [3.141, 6.126, 9.788], [0.667, 10.766, 3.249], [3.375, 7.824, 5.341], [4.824, 8.822, 3.415], [1.201, 9.547, 7.664], [9.245, 9.792, 5.674], [5.444, 6.745, 7.777], [9.075, 9.112, 10.629], [0.094, 6.432, 3.991], [0.169, 3.892, 4.724], [9.923, 4.06, 2.055], [3.251, 8.088, 7.926], [4.61, 6.562, 1.506], [4.661, 10.296, 8.349], [5.073, 1.952, 9.606], [1.186, 9.435, 10.506], [10.451, 1.288, 8.734], [8.663, 7.624, 4.446], [8.34, 4.667, 4.42], [4.333, 10.276, 5.722], [1.919, 5.915, 7.273], [8.655, 4.776, 9.574], [1.178, 5.203, 1.041], [7.582, 2.224, 9.76], [6.553, 7.435, 10.286], [6.78, 10.788, 4.522], [4.48, 2.842, 4.006], [2.222, 0.909, 0.981], [6.989, 9.475, 7.802], [2.653, 9.333, 2.285], [3.932, 0.446, 3.376], [0.08, 6.68, 10.018], [6.476, 8.269, 5.592], [6.509, 6.894, 3.045], [9.407, 1.621, 3.711], [8.837, 9.734, 2.843], [4.045, 9.328, 10.805], [1.675, 2.828, 2.9], [5.114, 1.243, 1.312], [8.392, 7.5, 8.528], [2.262, 0.779, 8.945], [7.948, 6.006, 6.526], [7.052, 2.509, 4.833], [0.129, 8.45, 1.812], [7.101, 3.941, 7.613], [1.769, 2.689, 7.236], [6.099, 4.843, 10.32], [10.408, 0.581, 0.749], [10.65, 3.468, 9.89], [10.2, 4.286, 7.315], [7.707, 1.773, 1.53], [5.188, 5.477, 5.045], [1.105, 8.861, 4.913], [1.922, 0.672, 5.399], [2.278, 3.265, 9.778], [8.691, 6.451, 1.006], [2.856, 5.567, 3.029], [5.088, 1.752, 6.926], [7.953, 1.343, 7.307], [10.327, 1.518, 6.062], [6.644, 9.611, 1.712]], "Ti": [[1.226, 10.283, 1.594], [10.678, 8.236, 0.015], [3.729, 6.1, 8.125], [7.513, 8.759, 9.598]], "Zr": [[8.422, 10.768, 1.104], [0.551, 1.797, 4.295], [0.904, 0.681, 7.225], [7.037, 8.805, 3.619], [2.898, 9.743, 4.339], [6.425, 0.748, 8.551], [9.847, 5.466, 5.56], [3.217, 5.348, 0.788], [5.218, 1.249, 4.957], [8.333, 8.135, 6.536], [1.493, 7.846, 6.612], [8.937, 2.942, 8.487], [10.287, 8.575, 3.792], [6.676, 6.136, 1.143], [2.927, 9.639, 9.266], [0.955, 4.85, 3.066], [4.468, 6.733, 3.696], [3.57, 2.241, 2.366], [6.172, 2.821, 0.362], [3.662, 2.398, 8.293], [0.848, 1.703, 10.341], [5.024, 8.804, 6.905], [9.998, 5.161, 0.25], [8.329, 3.207, 2.943], [4.678, 10.075, 1.657], [1.187, 4.271, 8.271], [7.129, 5.754, 8.7], [6.722, 4.455, 5.671], [8.462, 0.815, 5.39]]}}, "run_times": ["melt and quench on the learned potential PET-MAD-S 1.6 (with VASP's single points, to correct its pressure), 6 runs (99 atoms): 3,525 to 5,193 s each on 4 vCPUs (Intel Xeon).", "r²SCAN+rVV10 relaxation in VASP, 6 runs (99 atoms): 268 to 583 s each on 16 vCPUs (AMD EPYC, Intel Xeon).", "r²SCAN response to a field in VASP, 4 runs (99 atoms): 1,448 to 2,965 s each on 16 vCPUs (AMD EPYC).", "r²SCAN+rVV10 force constants in VASP, 4 runs (99 atoms): 513 to 1,031 s each on 16 vCPUs (AMD EPYC, Intel Xeon).", "r²SCAN+rVV10 elastic constants in VASP, 6 runs (99 atoms): 944 to 2,569 s each on 16 vCPUs (AMD EPYC, Intel Xeon).", "HSE06 levels in VASP, 4 runs (99 atoms): 163 to 235 s each on 16 vCPUs (AMD EPYC, Intel Xeon).", "r²SCAN optical spectrum in VASP, 4 runs (99 atoms): 522 to 876 s each on 16 vCPUs (AMD EPYC, Intel Xeon)."]}